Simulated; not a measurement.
{"formula": "CuV4O11", "space_group": "Cm", "property": "infrared spectrum", "method": {"name": "r²SCAN, from the harmonic vibrations at Γ and the Born charges, with those charges from Berry phases, and with the electronic permittivity in HSE06", "program": "dft", "known_error": "In our tests of r²SCAN on 200 measured infrared and Raman lines of 41 crystals, half of the frequencies were within 1.6% and nine in ten within 7%, soft ones worst, but no intensity was compared with a measurement; none of those tests was on a magnet."}, "notes": ["In our tests HSE06's electronic permittivity was 5% below the measured one in MnO, and 7 to 25% below PBEsol+U's in four oxides.", "By symmetry, the optical modes are 30A′ + 15A″, seen in both Raman and infrared spectra.", "Only a few kinds of bond are examined in naming a mode's motion, so it may also stretch others.", "The lines are at their harmonic, transverse frequencies, and a negative one is imaginary. Stability away from Γ wasn't calculated. Intensities are areas, averaged over directions and for a mole of the formula as it's written. A relative one has the largest as 100. Brackets give the direction of the field that is absorbed. Only the main shares of the kinetic energy are given.", "The remaining notes are on the crystal's structure and ground state.", "r²SCAN can choose the wrong magnetic order, or give one to a crystal that really has none."], "caution": "Some of these results are doubtful; see the notes after them.", "structure": {"cell": {"a": 15.098, "b": 3.519, "c": 7.192, "beta": 105.97}, "sites": [["Cu", "2a", 0, 0, 0], ["V", "2a", 0.1112, 0, 0.667], ["V", "2a", 0.3372, 0, 0.6906], ["V", "2a", 0.6725, 0, 0.3565], ["V", "2a", 0.8771, 0, 0.3373], ["O", "2a", 0.0049, 0, 0.5219], ["O", "2a", 0.0957, 0, 0.8857], ["O", "2a", 0.1893, 0, 0.4347], ["O", "2a", 0.2622, 0, 0.8146], ["O", "2a", 0.3767, 0, 0.4111], ["O", "2a", 0.4421, 0, 0.8529], ["O", "2a", 0.5734, 0, 0.1948], ["O", "2a", 0.6391, 0, 0.6125], ["O", "2a", 0.7538, 0, 0.2234], ["O", "2a", 0.828, 0, 0.601], ["O", "2a", 0.9155, 0, 0.147]], "relaxed_in": "r²SCAN", "starting_structure": "a calculated one from the Materials Project"}, "values": {"infrared_active_lines": 45, "strongest_line_cm-1": null, "as_calculated_for_the_unstable_structure": {"strongest_line_cm-1": 477, "its_intensity_km_per_mol": 3911, "total_intensity_km_per_mol": 28058, "highest_polar_longitudinal_frequency_cm-1": 1044, "lines": [{"frequency_cm-1": -81, "symmetry": "A″ (∥ b)", "relative_intensity": 47, "raman_active": true, "kinetic_energy": "V 83%, O 17%"}, {"frequency_cm-1": 85, "symmetry": "A″ (∥ b)", "relative_intensity": 4, "raman_active": true, "kinetic_energy": "O 45%, V 31%, Cu 24%"}, {"frequency_cm-1": 98, "symmetry": "A′ (⊥ b)", "relative_intensity": 6, "raman_active": true, "kinetic_energy": "Cu 53%, O 33%"}, {"frequency_cm-1": 114, "symmetry": "A′ (⊥ b)", "relative_intensity": 13, "raman_active": true, "kinetic_energy": "V 59%, O 41%"}, {"frequency_cm-1": 118, "symmetry": "A″ (∥ b)", "relative_intensity": 8, "raman_active": true, "kinetic_energy": "Cu 52%, O 28%, V 20%"}, {"frequency_cm-1": 152, "symmetry": "A′ (⊥ b)", "relative_intensity": 0, "raman_active": true, "kinetic_energy": "O 53%, V 31%, Cu 16%"}, {"frequency_cm-1": 159, "symmetry": "A′ (⊥ b)", "relative_intensity": 1, "raman_active": true, "kinetic_energy": "O 52%, V 35%"}, {"frequency_cm-1": 163, "symmetry": "A″ (∥ b)", "relative_intensity": 1, "raman_active": true, "kinetic_energy": "V 74%, O 26%"}, {"frequency_cm-1": 174, "symmetry": "A′ (⊥ b)", "relative_intensity": 3, "raman_active": true, "kinetic_energy": "O 51%, V 29%, Cu 20%"}, {"frequency_cm-1": 202, "symmetry": "A′ (⊥ b)", "relative_intensity": 15, "raman_active": true, "kinetic_energy": "O 56%, V 42%"}, {"frequency_cm-1": 218, "symmetry": "A″ (∥ b)", "relative_intensity": 37, "raman_active": true, "kinetic_energy": "O 71%, V 26%"}, {"frequency_cm-1": 222, "symmetry": "A′ (⊥ b)", "relative_intensity": 8, "raman_active": true, "kinetic_energy": "V 52%, O 42%"}, {"frequency_cm-1": 231, "symmetry": "A″ (∥ b)", "relative_intensity": 3, "raman_active": true, "kinetic_energy": "O 62%, V 38%"}, {"frequency_cm-1": 233, "symmetry": "A′ (⊥ b)", "relative_intensity": 0, "raman_active": true, "kinetic_energy": "O 75%, V 16%"}, {"frequency_cm-1": 247, "symmetry": "A′ (⊥ b)", "relative_intensity": 0, "raman_active": true, "kinetic_energy": "O 48%, V 45%"}, {"frequency_cm-1": 265, "symmetry": "A″ (∥ b)", "relative_intensity": 22, "raman_active": true, "kinetic_energy": "O 89%"}, {"frequency_cm-1": 271, "symmetry": "A″ (∥ b)", "relative_intensity": 9, "raman_active": true, "kinetic_energy": "O 86%"}, {"frequency_cm-1": 274, "symmetry": "A′ (⊥ b)", "relative_intensity": 10, "raman_active": true, "kinetic_energy": "O 79%, V 20%"}, {"frequency_cm-1": 293, "symmetry": "A″ (∥ b)", "relative_intensity": 15, "raman_active": true, "kinetic_energy": "O 79%, V 20%"}, {"frequency_cm-1": 294, "symmetry": "A′ (⊥ b)", "relative_intensity": 12, "raman_active": true, "kinetic_energy": "O 89%"}, {"frequency_cm-1": 298, "symmetry": "A′ (⊥ b)", "relative_intensity": 4, "raman_active": true, "kinetic_energy": "O 84%, V 15%"}, {"frequency_cm-1": 315, "symmetry": "A″ (∥ b)", "relative_intensity": 7, "raman_active": true, "kinetic_energy": "O 92%"}, {"frequency_cm-1": 315, "symmetry": "A′ (⊥ b)", "relative_intensity": 7, "raman_active": true, "kinetic_energy": "O 94%"}, {"frequency_cm-1": 334, "symmetry": "A″ (∥ b)", "relative_intensity": 9, "raman_active": true, "kinetic_energy": "O 89%"}, {"frequency_cm-1": 352, "symmetry": "A′ (⊥ b)", "relative_intensity": 1, "raman_active": true, "kinetic_energy": "O 68%, V 27%"}, {"frequency_cm-1": 376, "symmetry": "A′ (⊥ b)", "relative_intensity": 3, "raman_active": true, "kinetic_energy": "O 65%, V 25%"}, {"frequency_cm-1": 390, "symmetry": "A′ (⊥ b)", "relative_intensity": 3, "raman_active": true, "kinetic_energy": "O 86%"}, {"frequency_cm-1": 418, "symmetry": "A′ (⊥ b)", "relative_intensity": 0, "raman_active": true, "kinetic_energy": "O 83%"}, {"frequency_cm-1": 451, "symmetry": "A′ (⊥ b)", "relative_intensity": 9, "raman_active": true, "kinetic_energy": "O 83%, V 17%"}, {"frequency_cm-1": 460, "symmetry": "A′ (⊥ b)", "relative_intensity": 6, "raman_active": true, "kinetic_energy": "O 84%"}, {"frequency_cm-1": 470, "symmetry": "A′ (⊥ b)", "relative_intensity": 5, "raman_active": true, "kinetic_energy": "O 73%, V 18%"}, {"frequency_cm-1": 477, "symmetry": "A″ (∥ b)", "relative_intensity": 100, "raman_active": true, "kinetic_energy": "O 93%", "motion": "stretches V–O"}, {"frequency_cm-1": 505, "symmetry": "A″ (∥ b)", "relative_intensity": 86, "raman_active": true, "kinetic_energy": "O 90%", "motion": "stretches V–O"}, {"frequency_cm-1": 510, "symmetry": "A′ (⊥ b)", "relative_intensity": 11, "raman_active": true, "kinetic_energy": "O 80%, V 19%"}, {"frequency_cm-1": 532, "symmetry": "A′ (⊥ b)", "relative_intensity": 7, "raman_active": true, "kinetic_energy": "O 80%, V 17%"}, {"frequency_cm-1": 609, "symmetry": "A′ (⊥ b)", "relative_intensity": 12, "raman_active": true, "kinetic_energy": "O 69%, V 31%", "motion": "stretches V–O"}, {"frequency_cm-1": 653, "symmetry": "A″ (∥ b)", "relative_intensity": 0, "raman_active": true, "kinetic_energy": "O 96%", "motion": "stretches V–O"}, {"frequency_cm-1": 694, "symmetry": "A″ (∥ b)", "relative_intensity": 0, "raman_active": true, "kinetic_energy": "O 97%", "motion": "stretches V–O"}, {"frequency_cm-1": 714, "symmetry": "A′ (⊥ b)", "relative_intensity": 83, "raman_active": true, "kinetic_energy": "O 81%, V 18%", "motion": "stretches V–O"}, {"frequency_cm-1": 805, "symmetry": "A′ (⊥ b)", "relative_intensity": 43, "raman_active": true, "kinetic_energy": "O 76%, V 24%", "motion": "stretches V–O"}, {"frequency_cm-1": 856, "symmetry": "A′ (⊥ b)", "relative_intensity": 30, "raman_active": true, "kinetic_energy": "O 77%, V 23%", "motion": "stretches V–O"}, {"frequency_cm-1": 904, "symmetry": "A′ (⊥ b)", "relative_intensity": 30, "raman_active": true, "kinetic_energy": "O 79%, V 20%", "motion": "stretches V–O"}, {"frequency_cm-1": 930, "symmetry": "A′ (⊥ b)", "relative_intensity": 38, "raman_active": true, "kinetic_energy": "O 81%, V 19%", "motion": "stretches V–O"}, {"frequency_cm-1": 991, "symmetry": "A′ (⊥ b)", "relative_intensity": 2, "raman_active": true, "kinetic_energy": "O 80%, V 20%", "motion": "stretches V–O"}, {"frequency_cm-1": 1006, "symmetry": "A′ (⊥ b)", "relative_intensity": 6, "raman_active": true, "kinetic_energy": "O 79%, V 21%", "motion": "stretches V–O"}]}}, "ground_state": {"method": "r²SCAN", "program": "dft", "energy_above_hull_meV_per_atom": 33, "magnetic_order": "ferromagnetic", "kind_of_order_is_decided_in_this_method": false}, "notes_on_the_results": {"notes": ["The second strongest line, at 505 cm⁻¹, is 86% as strong as the strongest, so a small error could make them change places. No line or strength counts as a value, since the structure is unstable.", "The Born charges, as means over directions and each element's atoms, are 2.67 for Cu, 5.86 for V and −2.37 for O. A line's dipole needn't follow from the mean Born charges, since their principal values run from 2.10 to 3.29 for Cu, from 3.17 to 9.17 for V and from −7.27 to −0.56 for O.", "An imaginary frequency means that in r²SCAN the crystal would distort along that vibration. Moving the atoms along the vibration at 81i cm⁻¹ would lower the space group to P1.", "The remaining notes are on the crystal's structure and ground state.", "The magnetic order is undecided, since the lowest states are too close to rank with confidence.", "Without a U, the gap in r²SCAN of a compound with moments on an open d shell can be several times too narrow."]}, "run_times": {"this_property": ["r²SCAN finite-difference Γ-point phonons with their ground state (16 atoms, 135 k-points, spin-polarised): 39 min on 16 vCPUs (AMD EPYC).", "r²SCAN single point with Berry-phase polarisation, 65 runs (16 atoms, 726 k-points, spin-polarised): 2.9 to 9.8 min each on 16 vCPUs, summing to 5.4 h.", "HSE06 single point (16 atoms, 48 k-points, spin-polarised): 67 s on 16 vCPUs (AMD EPYC).", "HSE06 DFPT permittivity and Born charges with their ground state (16 atoms, 48 k-points, spin-polarised): 22 min on 32 vCPUs (AMD EPYC).", "Together these used 108 vCPU-hours."]}}